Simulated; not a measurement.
{"formula": "KNa2SbI6", "space_group": "R3", "property": "Bader charges", "method": {"name": "r²SCAN+rVV10, with Bader's analysis of the density", "program": "our DFT code", "known_error": "In our tests on over 100 crystals, our DFT code's and VASP's mean charges of an element differed by 0.01 e in the median, and by about 0.3 e at most, in perchlorates, where our DFT code's match a calculation with all the electrons."}, "notes": ["A Bader charge is not an oxidation state: in a salt it's usually smaller, and in an alloy it also counts how the atoms share the space.", "Our own script averages the atoms' charges, and gives any maximum of the density on a bond between two like atoms of a non-metal or metalloid to those atoms.", "The values leave out spin–orbit coupling.", "The remaining notes are on the crystal's structure and ground state.", "The gap of a halide in r²SCAN+rVV10 is typically 25 to 35% too narrow, by our tests.", "With spin–orbit coupling a gap in r²SCAN+rVV10 is usually too narrow, so it needn't be nearer the real one than the gap without."], "values": {"mean_charges_e": {"K": 0.83, "Na": 0.86, "Sb": 1.1, "I": -0.61}, "mean_basin_volumes_Å3": {"K": 22.6, "Na": 10.2, "Sb": 23.4, "I": 54.8}}, "structure": {"cell": {"a": 7.98, "c": 21.913}, "sites": [["K", "3a", 0, 0, 0], ["Na", "3a", 0, 0, 0.1855], ["Na", "3a", 0, 0, 0.7022], ["Sb", "3a", 0, 0, 0.5156], ["I", "9b", 0.014, 0.3408, 0.1057], ["I", "9b", 0.0585, 0.7085, 0.2666]], "relaxed_in": "r²SCAN+rVV10", "starting_structure": "a calculated one from the Alexandria database"}, "ground_state": {"method": "r²SCAN+rVV10", "program": "our DFT code", "energy_above_hull_meV_per_atom": 42, "magnetic_order": "none"}, "run_times": {"this_property": ["Our DFT code, r²SCAN+rVV10 single point with Bader charges (10 atoms, 100 k-points): 75 s on 4 vCPUs (Intel Xeon)."]}}